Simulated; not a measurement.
{"formula": "Sr2ScPaO6", "space_group": "P2_1/c", "property": "effective masses", "method": {"name": "r²SCAN without spin–orbit coupling or phonons, as the bare bands' conductivity masses, averaged over each edge's carriers at 300 K", "program": "The DFT code and BoltzTraP2 26.3.1"}, "notes": ["A carrier's mass is the harmonic mean over directions.", "The distance to the next band is the least at one k-point, among the states within 0.1 eV of the edge.", "A density-of-states mass gives the effective density of states at 300 K, and can lie under the conductivity mass where a band isn't parabolic.", "Values are capped at 50 mₑ. A heavier mass is only rough, and the interpolation's noise can make it far too light.", "In reality an actinide's 5f bands are much changed by spin–orbit coupling and by correlation, which are left out, so the figures for any edge that is made of them are only a rough guide.", "Coordinates of k are in the reciprocal axes of the conventional cell.", "The remaining notes are on the crystal's structure and ground state.", "Few compounds of Pa have been made, so a missing competing phase is likelier than usual.", "Where empty 5f levels set the gap, that in r²SCAN can be far narrower than a hybrid functional's, and we haven't tested it against measurement.", "With spin–orbit coupling a gap in r²SCAN is usually too narrow, so it needn't be nearer the real one than the gap without."], "caution": "Some of these results are doubtful; see the notes after them.", "structure": {"cell": {"a": 5.87, "b": 5.95, "c": 10.172, "beta": 124.99}, "sites": [["Sr", "4e", 0.2394, 0.0385, 0.7493], ["Sc", "2a", 0, 0, 0], ["Pa", "2d", 0.5, 0, 0.5], ["O", "4e", 0.1599, 0.2119, 0.4543], ["O", "4e", 0.2402, 0.7073, 0.4532], ["O", "4e", 0.3337, 0.0269, 0.2467]], "relaxed_in": "r²SCAN", "starting_structure": "a calculated one from the Alexandria database"}, "values": {"electron_mass_mₑ": "over 50", "electron_masses_by_direction_mₑ": {"at 7° from [10−1]": 28, "along b": "over 50", "at 26° from the normal to the bc plane": "over 50"}, "electron_density_of_states_mass_mₑ": 20, "effective_density_of_conduction_states_at_300_K_per_cm3": 2.2e+21, "conduction_bottom_at": "zone-boundary point k = (0.5, 0, 0)", "distance_to_the_next_conduction_band_eV": 0.0, "hole_mass_mₑ": 2.2, "hole_masses_by_direction_mₑ": {"at 12° from the normal to the ab plane": 1.9, "along b": 2.2, "at 12° from a": 2.5}, "hole_density_of_states_mass_mₑ": 5.5, "effective_density_of_valence_states_at_300_K_per_cm3": 3.3e+20, "valence_top_at": "Γ", "distance_to_the_next_valence_band_eV": 0.0}, "ground_state": {"method": "r²SCAN", "program": "dft", "energy_above_hull_meV_per_atom": 0, "magnetic_order": "none"}, "notes_on_the_results": {"notes": ["Electrons, whose edge lies at the zone-boundary point k = (0.5, 0, 0): 28.2 mₑ at 7° from [10−1], 74 along b and 93 at 26° from the normal to the bc plane, with a harmonic mean of 50. Their density-of-states mass, with all bands and valleys, is 19.8 mₑ. At the edge's own wavevector, the next band lies 0.05 eV higher. Among the states within 0.1 eV of the edge, that vertical distance falls to zero."], "on_the_method": {"known_error": "We have no test on bands as narrow as its electrons', whose masses depend strongly on the functional, and whose real carriers often hop as small polarons."}}, "run_times": {"this_property": ["r²SCAN single point with band energies, 6 runs (20 atoms, 36 k-points): from 12 s (bands at 63 k-points) to 32 s (bands at 320 k-points) on 16 vCPUs (Intel Xeon), summing to 2.4 min.", "BoltzTraP2, band interpolation and Boltzmann transport (20 atoms, 12 bands, 745 irreducible k-points): 29 s on 4 vCPUs (Intel Xeon).", "Together these used 40 vCPU-minutes."]}}